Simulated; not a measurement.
{"formula": "Mg4Ag2Ga", "space_group": "R-3m", "property": "Bader charges", "method": {"name": "r²SCAN, with Bader's analysis of the density", "program": "our DFT code", "known_error": "In our tests on over 100 crystals, our DFT code's and VASP's mean charges of an element differed by 0.01 e in the median, and by about 0.3 e at most, in perchlorates, where our DFT code's match a calculation with all the electrons."}, "notes": ["Sites are numbered by element in the order of the structure's list, and are given only where an element's atoms differ by 0.05 e or more.", "A Bader charge is not an oxidation state: in a salt it's usually smaller, and in an alloy it also counts how the atoms share the space.", "Our own script averages the atoms' charges, and gives any maximum of the density on a bond between two like atoms of a non-metal or metalloid to those atoms.", "Electrons between the atoms, as in an electride, count as an atom's unless the density has a maximum there."], "structure": {"cell": {"a": 4.625, "c": 22.706}, "sites": [["Mg", "6c", 0, 0, 0.1288], ["Mg", "6c", 0, 0, 0.3799], ["Ag", "6c", 0, 0, 0.2512], ["Ga", "3a", 0, 0, 0]], "relaxed_in": "r²SCAN", "starting_structure": "a calculated one from the Alexandria database"}, "values": {"mean_charges_e": {"Mg": 1.48, "Ag": -2.22, "Ga": -1.49}, "charges_of_unlike_sites_e": {"Mg1": 1.45, "Mg2": 1.51}, "mean_basin_volumes_Å3": {"Mg": 7.7, "Ag": 40.0, "Ga": 29.4}}, "ground_state": {"method": "r²SCAN", "program": "our DFT code", "energy_above_hull_meV_per_atom": 81, "magnetic_order": "none"}, "run_times": {"this_property": ["Our DFT code, r²SCAN single point with Bader charges (7 atoms, 784 k-points): 33 s on 4 vCPUs (Intel Xeon)."]}}